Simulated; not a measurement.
{"formula": "C10H13NO6", "space_group": "P1", "property": "electric field gradients and quadrupole couplings", "method": {"name": "r²SCAN+rVV10", "program": "dft", "known_error": "In our tests on 74 crystals, 83 quadrupole couplings of various elements lay typically 10% from the measured ones, and within 25% four times in five, though small ones can be far off."}, "notes": ["The gradients are for atoms at rest. Vzz is the tensor's principal value of largest size. A coupling is the size of eQVzz/h, for the isotope's tabulated quadrupole moment Q (Stone, IAEA, INDC(NDS)-0833, 2021). A site's number counts its element's sites in the structure's order.", "Our tests had no ²H, and no ¹⁴N in a molecule. Where water or a CH₃, NH₃ or NH₄ group turns, a measured coupling is an average, and can be far smaller.", "The remaining notes are on the crystal's structure and ground state.", "In a crystal of molecules, the gap in r²SCAN+rVV10 was typically 35 to 45% narrower than by G₀W₀ in our tests."], "caution": "Some of these results are doubtful; see the notes after them.", "values": {"sites": {"C1": {"Vzz_1e21_V_per_m2": 2.45, "asymmetry": 0.27}, "C2": {"Vzz_1e21_V_per_m2": 3.95, "asymmetry": 0.71}, "C3": {"Vzz_1e21_V_per_m2": 3.18, "asymmetry": 0.44}, "C4": {"Vzz_1e21_V_per_m2": 2.93, "asymmetry": 0.16}, "C5": {"Vzz_1e21_V_per_m2": 2.68, "asymmetry": 0.23}, "C6": {"Vzz_1e21_V_per_m2": 2.98, "asymmetry": 0.16}, "C7": {"Vzz_1e21_V_per_m2": -3.13, "asymmetry": 0.42}, "C8": {"Vzz_1e21_V_per_m2": 3.18, "asymmetry": 0.01}, "C9": {"Vzz_1e21_V_per_m2": -3.14, "asymmetry": 0.51}, "C10": {"Vzz_1e21_V_per_m2": 3.04, "asymmetry": 0.07}, "C11": {"Vzz_1e21_V_per_m2": 2.5, "asymmetry": 0.25}, "C12": {"Vzz_1e21_V_per_m2": 2.86, "asymmetry": 0.21}, "C13": {"Vzz_1e21_V_per_m2": 3.9, "asymmetry": 0.36}, "C14": {"Vzz_1e21_V_per_m2": 3.15, "asymmetry": 0.08}, "C15": {"Vzz_1e21_V_per_m2": 2.66, "asymmetry": 0.18}, "C16": {"Vzz_1e21_V_per_m2": 3.25, "asymmetry": 0.25}, "C17": {"Vzz_1e21_V_per_m2": 3.05, "asymmetry": 0.55}, "C18": {"Vzz_1e21_V_per_m2": 4.05, "asymmetry": 0.78}, "C19": {"Vzz_1e21_V_per_m2": 3.89, "asymmetry": 0.34}, "C20": {"Vzz_1e21_V_per_m2": 3.36, "asymmetry": 0.28}, "H1": {"Vzz_1e21_V_per_m2": 4.07, "asymmetry": 0.15, "isotope": "2H", "quadrupole_coupling_size_MHz": 0.281, "highest_NQR_line_MHz": 0.221}, "H2": {"Vzz_1e21_V_per_m2": 2.46, "asymmetry": 0.04, "isotope": "2H", "quadrupole_coupling_size_MHz": 0.17, "highest_NQR_line_MHz": 0.13}, "H3": {"Vzz_1e21_V_per_m2": 2.08, "asymmetry": 0.03, "isotope": "2H", "quadrupole_coupling_size_MHz": 0.144, "highest_NQR_line_MHz": 0.109}, "H4": {"Vzz_1e21_V_per_m2": 2.89, "asymmetry": 0.06, "isotope": "2H", "quadrupole_coupling_size_MHz": 0.2, "highest_NQR_line_MHz": 0.153}, "H5": {"Vzz_1e21_V_per_m2": 2.61, "asymmetry": 0.03, "isotope": "2H", "quadrupole_coupling_size_MHz": 0.18, "highest_NQR_line_MHz": 0.137}, "H6": {"Vzz_1e21_V_per_m2": 3.48, "asymmetry": 0.13, "isotope": "2H", "quadrupole_coupling_size_MHz": 0.24, "highest_NQR_line_MHz": 0.188}, "H7": {"Vzz_1e21_V_per_m2": 3.16, "asymmetry": 0.06, "isotope": "2H", "quadrupole_coupling_size_MHz": 0.218, "highest_NQR_line_MHz": 0.167}, "H8": {"Vzz_1e21_V_per_m2": 3.69, "asymmetry": 0.13, "isotope": "2H", "quadrupole_coupling_size_MHz": 0.255, "highest_NQR_line_MHz": 0.2}, "H9": {"Vzz_1e21_V_per_m2": 2.95, "asymmetry": 0.07, "isotope": "2H", "quadrupole_coupling_size_MHz": 0.204, "highest_NQR_line_MHz": 0.156}, "H10": {"Vzz_1e21_V_per_m2": 2.58, "asymmetry": 0.02, "isotope": "2H", "quadrupole_coupling_size_MHz": 0.178, "highest_NQR_line_MHz": 0.135}, "H11": {"Vzz_1e21_V_per_m2": 2.23, "asymmetry": 0.02, "isotope": "2H", "quadrupole_coupling_size_MHz": 0.154, "highest_NQR_line_MHz": 0.117}, "H12": {"Vzz_1e21_V_per_m2": 3.73, "asymmetry": 0.15, "isotope": "2H", "quadrupole_coupling_size_MHz": 0.257, "highest_NQR_line_MHz": 0.202}, "H13": {"Vzz_1e21_V_per_m2": 2.79, "asymmetry": 0.07, "isotope": "2H", "quadrupole_coupling_size_MHz": 0.193, "highest_NQR_line_MHz": 0.148}, "H14": {"Vzz_1e21_V_per_m2": 1.69, "asymmetry": 0.15, "isotope": "2H", "quadrupole_coupling_size_MHz": 0.117, "highest_NQR_line_MHz": 0.092}, "H15": {"Vzz_1e21_V_per_m2": 2.92, "asymmetry": 0.06, "isotope": "2H", "quadrupole_coupling_size_MHz": 0.201, "highest_NQR_line_MHz": 0.154}, "H16": {"Vzz_1e21_V_per_m2": 2.58, "asymmetry": 0.06, "isotope": "2H", "quadrupole_coupling_size_MHz": 0.179, "highest_NQR_line_MHz": 0.137}, "H17": {"Vzz_1e21_V_per_m2": 2.77, "asymmetry": 0.08, "isotope": "2H", "quadrupole_coupling_size_MHz": 0.192, "highest_NQR_line_MHz": 0.148}, "H18": {"Vzz_1e21_V_per_m2": 2.86, "asymmetry": 0.05, "isotope": "2H", "quadrupole_coupling_size_MHz": 0.198, "highest_NQR_line_MHz": 0.151}, "H19": {"Vzz_1e21_V_per_m2": 2.63, "asymmetry": 0.05, "isotope": "2H", "quadrupole_coupling_size_MHz": 0.182, "highest_NQR_line_MHz": 0.138}, "H20": {"Vzz_1e21_V_per_m2": 2.66, "asymmetry": 0.05, "isotope": "2H", "quadrupole_coupling_size_MHz": 0.183, "highest_NQR_line_MHz": 0.14}, "H21": {"Vzz_1e21_V_per_m2": 2.88, "asymmetry": 0.07, "isotope": "2H", "quadrupole_coupling_size_MHz": 0.199, "highest_NQR_line_MHz": 0.153}, "H22": {"Vzz_1e21_V_per_m2": 2.89, "asymmetry": 0.05, "isotope": "2H", "quadrupole_coupling_size_MHz": 0.2, "highest_NQR_line_MHz": 0.152}, "H23": {"Vzz_1e21_V_per_m2": 2.85, "asymmetry": 0.08, "isotope": "2H", "quadrupole_coupling_size_MHz": 0.197, "highest_NQR_line_MHz": 0.152}, "H24": {"Vzz_1e21_V_per_m2": 2.42, "asymmetry": 0.08, "isotope": "2H", "quadrupole_coupling_size_MHz": 0.167, "highest_NQR_line_MHz": 0.129}, "H25": {"Vzz_1e21_V_per_m2": 1.84, "asymmetry": 0.13, "isotope": "2H", "quadrupole_coupling_size_MHz": 0.127, "highest_NQR_line_MHz": 0.1}, "H26": {"Vzz_1e21_V_per_m2": 2.87, "asymmetry": 0.06, "isotope": "2H", "quadrupole_coupling_size_MHz": 0.198, "highest_NQR_line_MHz": 0.152}, "O1": {"Vzz_1e21_V_per_m2": -17.7, "asymmetry": 0.88, "isotope": "17O", "quadrupole_coupling_size_MHz": 10.9, "highest_NQR_line_MHz": 2.95}, "O2": {"Vzz_1e21_V_per_m2": -13.4, "asymmetry": 0.15, "isotope": "17O", "quadrupole_coupling_size_MHz": 8.29, "highest_NQR_line_MHz": 2.48}, "O3": {"Vzz_1e21_V_per_m2": -12.1, "asymmetry": 0.43, "isotope": "17O", "quadrupole_coupling_size_MHz": 7.5, "highest_NQR_line_MHz": 2.18}, "O4": {"Vzz_1e21_V_per_m2": -16.1, "asymmetry": 0.97, "isotope": "17O", "quadrupole_coupling_size_MHz": 9.96, "highest_NQR_line_MHz": 2.65}, "O5": {"Vzz_1e21_V_per_m2": -16.8, "asymmetry": 0.97, "isotope": "17O", "quadrupole_coupling_size_MHz": 10.4, "highest_NQR_line_MHz": 2.76}, "O6": {"Vzz_1e21_V_per_m2": 11.5, "asymmetry": 0.01, "isotope": "17O", "quadrupole_coupling_size_MHz": 7.1, "highest_NQR_line_MHz": 2.13}, "O7": {"Vzz_1e21_V_per_m2": -17.0, "asymmetry": 0.85, "isotope": "17O", "quadrupole_coupling_size_MHz": 10.5, "highest_NQR_line_MHz": 2.86}, "O8": {"Vzz_1e21_V_per_m2": -11.7, "asymmetry": 0.49, "isotope": "17O", "quadrupole_coupling_size_MHz": 7.25, "highest_NQR_line_MHz": 2.09}, "O9": {"Vzz_1e21_V_per_m2": -10.5, "asymmetry": 0.97, "isotope": "17O", "quadrupole_coupling_size_MHz": 6.49, "highest_NQR_line_MHz": 1.73}, "O10": {"Vzz_1e21_V_per_m2": -14.2, "asymmetry": 0.16, "isotope": "17O", "quadrupole_coupling_size_MHz": 8.78, "highest_NQR_line_MHz": 2.62}, "O11": {"Vzz_1e21_V_per_m2": 12.2, "asymmetry": 0.08, "isotope": "17O", "quadrupole_coupling_size_MHz": 7.55, "highest_NQR_line_MHz": 2.26}, "O12": {"Vzz_1e21_V_per_m2": -10.8, "asymmetry": 0.9, "isotope": "17O", "quadrupole_coupling_size_MHz": 6.71, "highest_NQR_line_MHz": 1.8}, "N1": {"Vzz_1e21_V_per_m2": 2.98, "asymmetry": 0.26, "Vzz_axis": "towards a neighbouring C", "isotope": "14N", "quadrupole_coupling_size_MHz": 1.47, "highest_NQR_line_MHz": 1.2}, "N2": {"Vzz_1e21_V_per_m2": 2.57, "asymmetry": 0.51, "Vzz_axis": "along c (towards a neighbouring C)", "isotope": "14N", "quadrupole_coupling_size_MHz": 1.27, "highest_NQR_line_MHz": 1.12}}}, "structure": {"cell": {"a": 5.978, "b": 7.421, "c": 12.704, "alpha": 88.01, "beta": 77.56, "gamma": 70.21}, "sites": [["C", "1a", 0, 0, 0], ["C", "1a", 0.0026, 0.111, 0.5482], ["C", "1a", 0.0088, 0.9058, 0.5393], ["C", "1a", -0.0009, 0.4847, 0.9053], ["C", "1a", 0.0493, 0.484, 0.7933], ["C", "1a", 0.0688, 0.0053, 0.8884], ["C", "1a", 0.1788, 0.9409, 0.0596], ["C", "1a", 0.1872, 0.4288, 0.9604], ["C", "1a", 0.29, 0.4262, 0.7378], ["C", "1a", 0.3136, 0.9491, 0.8382], ["C", "1a", 0.4244, 0.8835, 0.0106], ["C", "1a", 0.4273, 0.3726, 0.9032], ["C", "1a", 0.4495, 0.2191, 0.2334], ["C", "1a", 0.491, 0.8874, 0.8991], ["C", "1a", 0.4806, 0.3709, 0.7911], ["C", "1a", 0.519, 0.3981, 0.209], ["C", "1a", 0.6124, 0.4501, 0.303], ["C", "1a", 0.6602, 0.6363, 0.2744], ["C", "1a", 0.776, 0.6937, 0.516], ["C", "1a", 0.7929, 0.8947, 0.4974], ["H", "1a", 0.0542, 0.9033, 0.6847], ["H", "1a", 0.1777, 0.828, 0.4812], ["H", "1a", 0.1696, 0.0398, 0.2104], ["H", "1a", 0.1451, 0.4294, 0.0476], ["H", "1a", 0.1897, 0.804, 0.2018], ["H", "1a", 0.1749, 0.5079, 0.2029], ["H", "1a", 0.1926, 0.4766, 0.5905], ["H", "1a", 0.2826, 0.5251, 0.3965], ["H", "1a", 0.3685, 0.9549, 0.7516], ["H", "1a", 0.4403, 0.2867, 0.5868], ["H", "1a", 0.4526, 0.5112, 0.5928], ["H", "1a", 0.4741, -0.0436, 0.5854], ["H", "1a", 0.5609, 0.8354, 0.0593], ["H", "1a", 0.5376, 0.9084, 0.2972], ["H", "1a", 0.575, 0.3291, 0.9457], ["H", "1a", 0.6655, 0.3693, 0.136], ["H", "1a", 0.6674, 0.3263, 0.7454], ["H", "1a", 0.6817, 0.8434, 0.8593], ["H", "1a", 0.7866, 0.3408, 0.3067], ["H", "1a", 0.8227, 0.919, 0.4107], ["H", "1a", 0.8096, 0.0411, 0.0402], ["H", "1a", 0.8116, 0.5298, 0.9497], ["H", "1a", 0.904, 0.5287, 0.7494], ["H", "1a", 0.9227, 0.9829, 0.2034], ["H", "1a", 0.9549, 0.3486, 0.4725], ["H", "1a", 0.9298, 0.0567, 0.8414], ["O", "1a", 0.007, 0.8234, 0.6412], ["O", "1a", 0.0412, 0.1698, 0.6291], ["O", "1a", 0.2364, 0.2332, 0.2326], ["O", "1a", 0.3145, 0.5524, 0.1934], ["O", "1a", 0.4509, 0.458, 0.4017], ["O", "1a", 0.4949, 0.7895, 0.3272], ["O", "1a", 0.5726, 0.0325, 0.5514], ["O", "1a", 0.5856, 0.6853, 0.5759], ["O", "1a", 0.6145, 0.0695, 0.2521], ["O", "1a", 0.8328, 0.6407, 0.2035], ["O", "1a", 0.9571, 0.2103, 0.4639], ["O", "1a", 0.959, 0.5539, 0.4702], ["N", "1a", 0.1107, 0.9407, 0.1766], ["N", "1a", 0.3472, 0.4243, 0.6203]], "relaxed_in": "r²SCAN+rVV10", "starting_structure": "a measured one from the Crystallography Open Database"}, "ground_state": {"method": "r²SCAN+rVV10", "program": "dft", "energy_above_hull_meV_per_atom": 175, "magnetic_order": "none"}, "notes_on_the_results": {"notes": ["By Löwdin's projections, N1's p orbital along the axis of Vzz holds 1.26 electrons, and the two across it 1.42 each on average; N2's p orbital along the axis of Vzz holds 1.26 electrons, and the two across it 1.41 each on average. These counts move charge from anions to cations, so they compare only between sites with like neighbours, and to about 0.03 electron. In our tests an imbalance of under 0.2 electron followed the gradient poorly.", "Where the asymmetry is near 1, Vzz's sign and axis say little."]}, "run_times": {"this_property": ["r²SCAN+rVV10 single point with electric field gradients (60 atoms, 100 k-points): 32 s on 16 vCPUs (AMD EPYC).", "r²SCAN+rVV10 single point (60 atoms, 100 k-points): 42 s on 16 vCPUs (AMD EPYC).", "Together these used 20 vCPU-minutes."]}}